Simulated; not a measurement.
{"formula": "WFe5", "space_group": "P4/mmm", "property": "optical response and colour of a metal", "method": {"name": "r²SCAN", "program": "dft", "known_error": "In our tests on 21 metals, its reflectance near 633 nm missed the measured one by 4 percentage points in the median, but by 19 to 28 in copper, TiN and AuAl₂, and in an earlier test by 38 in VN."}, "notes": ["The spectrum is that of independent particles, without local fields or spin–orbit coupling. The free electrons' damping isn't calculated, but taken as 0.1 eV. The transitions between bands are smeared by 0.1 eV, and their lifetimes, which would smooth peaks and dips, are left out.", "A reflectance is a flat surface's at normal incidence, and the colour is that of its mirror reflection in daylight. They and ε are means over polarisations. The film is free-standing and has that mean ε, and the sunlight is AM1.5G. The sphere is far smaller than the wavelength, and a value for a range is a mean over photon energy. The dip is the lowest clear local minimum from 390 to 750 nm, and its place is only rough.", "These are the figures of the magnetic order that is given, and can change much with that order. The plasma energy and colour can be far off if the moments are false.", "The lowest plasmon is taken as the first energy at which ε₁ rises through zero with an ε₂ under 2, or under 5 if that zero is sharp. The strongest peak of energy loss can lie far higher. Over 8 eV ε₁ often grazes zero, so the plasmon can be many eV wide, and another zero could have counted. Its energy hasn't been tested against measurement.", "The remaining notes are on the crystal's structure and ground state.", "r²SCAN puts the magnetic metals Cr, Fe and Co too low in energy beside many of their compounds, so one that has been made can seem unstable, most of all where that element is among its competing phases.", "r²SCAN can give a metal moments that are too large, or that the real one lacks, and can choose the wrong order."], "values": {"unscreened_plasma_energy_of_free_electrons_eV": 4.72, "polarisation_of_plasmon_and_onset": "none, as they are those of the mean ε", "lowest_plasmon_eV": 15.98, "interband_onset_eV": null, "reflectance_percent": {"450 nm": 52, "550 nm": 55, "633 nm": 57, "650 nm": 58}, "permittivity_at_633_nm": {"ε1": -1.2, "ε2": 23}, "dip_in_reflectance": {"wavelength_nm": 460, "reflectance_percent": 52}, "interband_ε2": {"0.5 eV": 83, "0.75 eV": 52, "1 eV": 41, "1.25 eV": 35, "1.5 eV": 31, "2 eV": 23, "3 eV": 20, "5 eV": 8.7}, "plasmonic_quality_−ε1/ε2_at_633_nm": 0.05, "colour_CIELAB": {"L*": 79, "a*": 1, "b*": 3, "C*": 3}, "sunlight_absorbed_by_an_opaque_piece_percent": 38, "daylight_through_a_10_nm_film_percent": 20, "width_of_hyperbolic_range_eV": 0.0, "absorption_of_a_small_sphere_in_water_um2_per_um3": {"400 to 700 nm": 12, "700 to 1350 nm": 4.4}, "mean_interband_ε2_from_800_to_2500_nm": 45}, "structure": {"cell": {"a": 2.901, "c": 8.732}, "sites": [["W", "1a", 0, 0, 0], ["Fe", "1d", 0.5, 0.5, 0.5], ["Fe", "2g", 0, 0, 0.3377], ["Fe", "2h", 0.5, 0.5, 0.1792]], "relaxed_in": "r²SCAN", "starting_structure": "a calculated one from the Alexandria database"}, "ground_state": {"method": "r²SCAN", "program": "dft", "energy_above_hull_meV_per_atom": 72, "magnetic_order": "ferromagnetic"}, "notes_on_the_results": {"notes": ["The mean ε₁ first rises through zero at 2.24 eV, but with an ε₂ of 21 that is too damped to count as a plasmon. The lowest zero that is sharp, or has little loss, is the plasmon at 15.98 eV.", "The mean ε₂ of the transitions between bands is already over 1 at 0.3 eV, the lowest energy that is looked at, so no onset is given. A clear window, in which it stays under 1 just above the plasmon, is looked for only where the plasmon lies under 5 eV.", "At 633 nm, by axis, ε is −3.0 + 23i across c and 2.4 + 23i along c. Depending on the polarisation, it reflects 59% across c and 54% along c, a contrast of 4 points by the unrounded values.", "The absorption of a small sphere of it in water has no strong, clear peak between 0.5 and 5 eV, but rises to 56 μm² per μm³ by 5 eV. The sphere's plasmon needs ε₁ near −3.5 and a small ε₂.", "From 1.63 eV to 2.46 eV, ε₁ is negative for one polarisation and positive for another, and that is the widest of several such stretches. But to count as hyperbolic it has to be larger in size than ε₂ in both, and no such range is 0.05 eV wide. Within that stretch it comes nearest at 1.96 eV, where ε is −3.0 + 23i across c and 2.4 + 23i along c."]}, "run_times": {"this_property": ["r²SCAN single point with independent-particle optics (6 atoms, 1,152 k-points, 110 bands, k·p interpolation between the k-points, spin-polarised): 2.6 min on 4 vCPUs (AMD EPYC)."]}}